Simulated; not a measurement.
{"formula": "Cs2Al2O(PO4)2", "space_group": "P-1", "property": "dielectric response", "method": {"name": "r²SCAN perturbation theory, at 0 K", "program": "dft", "known_error": "In our tests against measurements, in r²SCAN, electronic permittivities of main-group and closed-shell compounds were typically 4% too high (65 crystals), and static ones under 20 were 4% off (85, mostly measured at room temperature)."}, "notes": ["The indices and the reflectance, at normal incidence, hold well below the gap and above the vibrations, and the polarisability is by Clausius and Mossotti's relation. A single permittivity is a mean over directions, and the single index and the reflectance follow from the mean electronic permittivity. The principal indices are listed lowest first, and the birefringence is their spread.", "Tensors have x along a and y in the plane of a and b, and a Born tensor is that of the atom at its site's listed position, with a row for each direction of the field. An element's sites are numbered in the structure's order.", "The listed frequencies are harmonic, at Γ and transverse, with each degenerate set given once. Stability away from Γ wasn't calculated.", "The remaining notes are on the crystal's structure and ground state.", "The gap in r²SCAN is typically 20 to 30% too narrow, by our tests."], "values": {"static_permittivity": 6.16, "electronic_permittivity": 2.4, "ionic_permittivity": 3.76, "refractive_index": 1.55, "principal_refractive_indices": [1.542, 1.549, 1.557], "birefringence": 0.015, "reflectance_below_the_gap": 0.046, "electronic_polarisability_Å3_per_formula_unit": 19.1, "static_permittivity_tensor": [[6.17, 0.01, -0.25], [0.01, 6.15, 0.09], [-0.25, 0.09, 6.17]], "electronic_permittivity_tensor": [[2.4, 0, 0], [0, 2.39, 0.02], [0, 0.02, 2.41]], "born_charges_e": [{"site": "Cs", "mean": 1.33, "tensor": [[1.39, 0.01, -0.02], [0, 1.23, -0.04], [0.01, -0.04, 1.38]]}, {"site": "Al", "mean": 2.74, "tensor": [[2.83, -0.09, 0.16], [0.09, 2.9, 0.1], [-0.16, -0.06, 2.49]]}, {"site": "P", "mean": 3.31, "tensor": [[3.35, 0.09, -0.13], [-0.04, 3.25, 0.13], [0.13, 0.2, 3.33]]}, {"site": "O1", "mean": -1.78, "tensor": [[-1.42, -0.12, -0.01], [-0.21, -2.57, 0.13], [0.06, 0.14, -1.35]]}, {"site": "O2", "mean": -1.66, "tensor": [[-2.38, 0.43, -0.51], [0.39, -1.2, 0.15], [-0.4, 0.16, -1.4]]}, {"site": "O3", "mean": -1.67, "tensor": [[-1.17, 0.14, 0.09], [0.12, -2.29, -0.6], [0.08, -0.53, -1.55]]}, {"site": "O4", "mean": -1.48, "tensor": [[-1.33, -0.04, -0.18], [-0.04, -1.13, -0.16], [-0.25, -0.14, -1.98]]}, {"site": "O5", "mean": -1.69, "tensor": [[-1.99, -0.46, 0.61], [-0.42, -1.46, 0.34], [0.56, 0.33, -1.6]]}], "infrared_active_frequencies_cm-1": [65, 73, 79, 125, 183, 221, 252, 269, 350, 386, 424, 476, 520, 567, 647, 714, 1004, 1008, 1037, 1102, 1181], "permittivity_that_each_adds": [0.81, 0.8, 0.82, 0.11, 0.01, 0.04, 0.04, 0.07, 0.16, 0.02, 0.19, 0.05, 0.1, 0.08, 0.02, 0.05, 0.13, 0.13, 0.04, 0.01, 0.07], "other_optical_frequencies_cm-1": [39, 54, 61, 93, 105, 136, 160, 209, 309, 361, 395, 435, 529, 549, 644, 696, 717, 1001, 1007, 1037, 1209], "highest_polar_longitudinal_frequency_cm-1": 1239}, "structure": {"cell": {"a": 4.928, "b": 7.148, "c": 8.073, "alpha": 96.43, "beta": 106.9, "gamma": 108.73}, "sites": [["Cs", "2i", 0.2278, 0.7983, 0.6504], ["Al", "2i", 0.1525, 0.2362, 0.969], ["P", "2i", 0.384, 0.6488, 0.2256], ["O", "1a", 0, 0, 0], ["O", "2i", 0.0893, 0.696, 0.2002], ["O", "2i", 0.2804, 0.4143, 0.1724], ["O", "2i", 0.4001, 0.2643, 0.5876], ["O", "2i", 0.4805, 0.2605, 0.9125]], "relaxed_in": "r²SCAN", "starting_structure": "a calculated one from the Materials Project"}, "ground_state": {"method": "r²SCAN", "program": "dft", "energy_above_hull_meV_per_atom": 0, "magnetic_order": "none"}, "notes_on_the_results": {"notes": ["Of the 3.76 that the ions add to the mean permittivity, 0.82 comes from the vibration at 79 cm⁻¹ (kinetic energy 49% Cs, 31% O and 11% P), 0.81 from that at 65 cm⁻¹ (49% Cs, 29% O, 11% Al and 10% P) and 0.80 from that at 73 cm⁻¹ (48% Cs, 31% O, 11% Al and 10% P). The polar vibrations' mean frequency, weighted by what each adds and taken over inverse squares, is 88 cm⁻¹.", "The lowest optical vibration's kinetic energy is 80% Cs and 18% O, and the highest one's 57% O and 43% P.", "The structure's symmetry forbids piezoelectricity."]}, "run_times": {"this_property": ["r²SCAN DFPT Γ-point phonons, permittivity and Born charges with their ground state (15 atoms, 48 k-points, further k-points of its own for the field's response): 31 s on 16 vCPUs (AMD EPYC)."]}}